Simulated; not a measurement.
{"material": "amorphous Ga₀.₆Si₀.₄O₁.₄₆N₀.₁₆ on 4H-SiC", "family": "amorphous insulators on GaN and silicon carbide", "design": {"channel": "4H-SiC", "host": "Ga", "guest": "Si", "share": 0.4, "nitrogen": 0.1}, "what": "one periodic stack of amorphous Ga₀.₆Si₀.₄O₁.₄₆N₀.₁₆ and 4H-SiC(0001), with two interfaces", "formula": "Ga26C120H24N8O73Si137", "method": "Quenched from the melt with the learned potential PET-MAD, and partly relaxed in r²SCAN with the channel's inner planes held. The barriers use this stack's line-up, HSE06 edges for the channel, and dielectric-dependent PBE0 edges for the vibrating glass. The channel is two mirrored halves, whose backs are capped with hydrogen and face each other across a gap.", "check_against_measurements": {"summary": "Barriers for holes were compared with 18 photoemission values from three groups, mostly of simple oxides on GaN. A change of insulator within one group's values was 0.63 eV off, against 1.03 eV for predicting no change, but among the metal oxides alone it was hardly better than predicting no change. Barriers for electrons failed the same check (1.6 eV off, no better than no change), and oxynitrides, the interface's own dipole and the other properties are unchecked.", "properties": {"barrier for holes": {"bar": "missed, with an error in a change of 0.63 eV, where 0.5 was allowed and predicting no change gives 1.03", "least_change_taken_as_resolved": "0.65 eV"}}, "failed": {"barrier for electrons": "an error in a change of 1.63 eV, against a bar of 0.50 and 1.60 for predicting no change"}}, "known_limit": "Against 12 measured cases on GaN and SiC, ten of this method's conduction edges were within about 0.8 eV, as often high as low. MgO's was about 3 eV too low, and that of an oxide of Al and Ti 1.5 eV too high. So a change in the barrier for electrons between insulators was no better than predicting none.", "caveats": ["By our own rule, a cell is partly crystallised if its cations' strongest Bragg peak is over half a perfect crystal's. Glassy ones have 0.15 to 0.4 of it, and some lie between.", "The hybrid's gaps of these glasses can miss those of real films by about 2 eV either way. Silica's is 9.9 eV against a measured 8.9 (Afanas'ev and Stesmans, 2000), and MgO's barriers on GaN are 2.3 eV for holes and 0.1 for electrons, against a measured 1.2 and 2.8 (Supardan and colleagues, 2019)."], "quench_ps": 13.8, "partly_crystallised": false, "strongest_bragg_peak_of_the_cations": 0.165, "barriers_ev": {"electrons": 0.436, "holes": 2.137}, "r2scan_gap_at_one_k_point_ev": 2.532, "largest_force_left_ev_angstrom": 0.12, "structure_from_learned_potential": {"lattice_angstrom": [[9.228, 5.328, 0.0], [-9.228, 5.328, 0.0], [0.0, 0.0, 46.711]], "sites_fractional": [["Si", 0.0034, 0.5066, 0.5878], ["Si", 0.1683, 0.8362, 0.5856], ["Si", 0.0048, 0.0026, 0.5861], ["Si", 0.1686, 0.3342, 0.5869], ["Si", 0.3322, 0.6727, 0.5882], ["Si", 0.3329, 0.1695, 0.5858], ["Si", 0.5048, 0.5091, 0.5886], ["Si", 0.6681, 0.8396, 0.5852], ["Si", 0.5084, 0.0118, 0.5878], ["Si", 0.6695, 0.3385, 0.5865], ["Si", 0.8306, 0.6712, 0.5877], ["Si", 0.8387, 0.1724, 0.5841], ["C", 0.1675, 0.6706, 0.5729], ["C", 0.3388, 0.0047, 0.5735], ["C", 0.168, 0.1689, 0.5722], ["C", 0.3359, 0.5046, 0.575], ["C", 0.5002, 0.8406, 0.5741], ["C", 0.5012, 0.3387, 0.5745], ["C", 0.6669, 0.6714, 0.5729], ["C", 0.8384, 0.0041, 0.5726], ["C", 0.6708, 0.1729, 0.5727], ["C", 0.8346, 0.5053, 0.5743], ["C", 0.9993, 0.834, 0.5732], ["C", 0.0043, 0.3394, 0.5731], ["Si", 0.1667, 0.6671, 0.5329], ["Si", 0.3348, 0.0005, 0.5328], ["Si", 0.1666, 0.1669, 0.5324], ["Si", 0.3341, 0.5009, 0.5337], ["Si", 0.4992, 0.8347, 0.5332], ["Si", 0.5, 0.3347, 0.5333], ["Si", 0.6664, 0.667, 0.5328], ["Si", 0.8347, 0.0005, 0.5324], ["Si", 0.6668, 0.1674, 0.5324], ["Si", 0.8338, 0.5012, 0.5333], ["Si", 0.9992, 0.8328, 0.5328], ["Si", 0.0011, 0.3348, 0.5328], ["C", 0.1667, 0.5, 0.5194], ["C", 0.3333, 0.8333, 0.5194], ["C", 0.1667, 1.0, 0.5194], ["C", 0.3333, 0.3333, 0.5194], ["C", 0.5, 0.6667, 0.5194], ["C", 0.5, 0.1667, 0.5194], ["C", 0.6667, 0.5, 0.5194], ["C", 0.8333, 0.8333, 0.5194], ["C", 0.6667, 1.0, 0.5194], ["C", 0.8333, 0.3333, 0.5194], ["C", 0.0, 0.6667, 0.5194], ["C", 0.0, 0.1667, 0.5194], ["Si", 0.1667, 0.5, 0.4789], ["Si", 0.3333, 0.8333, 0.4789], ["Si", 0.1667, 1.0, 0.4789], ["Si", 0.3333, 0.3333, 0.4789], ["Si", 0.5, 0.6667, 0.4789], ["Si", 0.5, 0.1667, 0.4789], ["Si", 0.6667, 0.5, 0.4789], ["Si", 0.8333, 0.8333, 0.4789], ["Si", 0.6667, 1.0, 0.4789], ["Si", 0.8333, 0.3333, 0.4789], ["Si", 0.0, 0.6667, 0.4789], ["Si", 0.0, 0.1667, 0.4789], ["C", 0.1667, 0.6667, 0.4654], ["C", 0.3333, 0.0, 0.4654], ["C", 0.1667, 0.1667, 0.4654], ["C", 0.3333, 0.5, 0.4654], ["C", 0.5, 0.8333, 0.4654], ["C", 0.5, 0.3333, 0.4654], ["C", 0.6667, 0.6667, 0.4654], ["C", 0.8333, 0.0, 0.4654], ["C", 0.6667, 0.1667, 0.4654], ["C", 0.8333, 0.5, 0.4654], ["C", 0.0, 0.8333, 0.4654], ["C", 0.0, 0.3333, 0.4654], ["Si", 0.1667, 0.6667, 0.425], ["Si", 0.3333, 0.0, 0.425], ["Si", 0.1667, 0.1667, 0.425], ["Si", 0.3333, 0.5, 0.425], ["Si", 0.5, 0.8333, 0.425], ["Si", 0.5, 0.3333, 0.425], ["Si", 0.6667, 0.6667, 0.425], ["Si", 0.8333, 0.0, 0.425], ["Si", 0.6667, 0.1667, 0.425], ["Si", 0.8333, 0.5, 0.425], ["Si", 0.0, 0.8333, 0.425], ["Si", 0.0, 0.3333, 0.425], ["C", 1.0, 0.5, 0.4116], ["C", 0.1667, 0.8333, 0.4116], ["C", 0.0, 0.0, 0.4116], ["C", 0.1667, 0.3333, 0.4116], ["C", 0.3333, 0.6667, 0.4116], ["C", 0.3333, 0.1667, 0.4116], ["C", 0.5, 0.5, 0.4116], ["C", 0.6667, 0.8333, 0.4116], ["C", 0.5, 1.0, 0.4116], ["C", 0.6667, 0.3333, 0.4116], ["C", 0.8333, 0.6667, 0.4116], ["C", 0.8333, 0.1667, 0.4116], ["Si", 1.0, 0.5, 0.3711], ["Si", 0.1667, 0.8333, 0.3711], ["Si", 0.0, 0.0, 0.3711], ["Si", 0.1667, 0.3333, 0.3711], ["Si", 0.3333, 0.6667, 0.3711], ["Si", 0.3333, 0.1667, 0.3711], ["Si", 0.5, 0.5, 0.3711], ["Si", 0.6667, 0.8333, 0.3711], ["Si", 0.5, 1.0, 0.3711], ["Si", 0.6667, 0.3333, 0.3711], ["Si", 0.8333, 0.6667, 0.3711], ["Si", 0.8333, 0.1667, 0.3711], ["C", 0.1667, 0.6667, 0.3576], ["C", 0.3333, 0.0, 0.3576], ["C", 0.1667, 0.1667, 0.3576], ["C", 0.3333, 0.5, 0.3576], ["C", 0.5, 0.8333, 0.3576], ["C", 0.5, 0.3333, 0.3576], ["C", 0.6667, 0.6667, 0.3576], ["C", 0.8333, 0.0, 0.3576], ["C", 0.6667, 0.1667, 0.3576], ["C", 0.8333, 0.5, 0.3576], ["C", 0.0, 0.8333, 0.3576], ["C", 0.0, 0.3333, 0.3576], ["H", 0.1667, 0.6667, 0.3347], ["H", 0.3333, 0.0, 0.3347], ["H", 0.1667, 0.1667, 0.3347], ["H", 0.3333, 0.5, 0.3347], ["H", 0.5, 0.8333, 0.3347], ["H", 0.5, 0.3333, 0.3347], ["H", 0.6667, 0.6667, 0.3347], ["H", 0.8333, 0.0, 0.3347], ["H", 0.6667, 0.1667, 0.3347], ["H", 0.8333, 0.5, 0.3347], ["H", 0.0, 0.8333, 0.3347], ["H", 0.0, 0.3333, 0.3347], ["Si", 0.9999, 0.5054, 0.0011], ["Si", 0.1667, 0.8354, 0.9998], ["Si", 0.9979, 0.9998, 0.9989], ["Si", 0.1695, 0.3354, 0.9999], ["Si", 0.3282, 0.6674, 0.0005], ["Si", 0.3347, 0.1674, 0.0003], ["Si", 0.4971, 0.4993, 0.9998], ["Si", 0.6647, 0.8391, 0.9994], ["Si", 0.5016, 0.0053, 0.9997], ["Si", 0.669, 0.3359, 0.001], ["Si", 0.8359, 0.6706, 0.9999], ["Si", 0.8352, 0.1709, 0.0002], ["C", 0.165, 0.6689, 0.0142], ["C", 0.3342, 0.0009, 0.0133], ["C", 0.166, 0.1666, 0.0127], ["C", 0.3336, 0.5028, 0.0138], ["C", 0.4982, 0.8358, 0.0124], ["C", 0.5015, 0.3356, 0.0136], ["C", 0.6662, 0.6699, 0.0116], ["C", 0.8324, 0.0023, 0.0131], ["C", 0.6676, 0.169, 0.0141], ["C", 0.8329, 0.5033, 0.0138], ["C", 0.0003, 0.8356, 0.0137], ["C", 0.0028, 0.3379, 0.013], ["Si", 0.1662, 0.6669, 0.0543], ["Si", 0.3335, 0.0001, 0.0538], ["Si", 0.1662, 0.1662, 0.0535], ["Si", 0.3332, 0.5003, 0.054], ["Si", 0.4999, 0.8341, 0.0537], ["Si", 0.5003, 0.3337, 0.054], ["Si", 0.6668, 0.6674, 0.0534], ["Si", 0.8331, 0.0002, 0.0537], ["Si", 0.6665, 0.1668, 0.0541], ["Si", 0.8332, 0.5008, 0.0542], ["Si", 0.0002, 0.8339, 0.0538], ["Si", 0.0007, 0.3342, 0.0538], ["C", 0.1667, 0.5, 0.0673], ["C", 0.3333, 0.8333, 0.0673], ["C", 0.1667, 1.0, 0.0673], ["C", 0.3333, 0.3333, 0.0673], ["C", 0.5, 0.6667, 0.0673], ["C", 0.5, 0.1667, 0.0673], ["C", 0.6667, 0.5, 0.0673], ["C", 0.8333, 0.8333, 0.0673], ["C", 0.6667, 1.0, 0.0673], ["C", 0.8333, 0.3333, 0.0673], ["C", 0.0, 0.6667, 0.0673], ["C", 0.0, 0.1667, 0.0673], ["Si", 0.1667, 0.5, 0.1078], ["Si", 0.3333, 0.8333, 0.1078], ["Si", 0.1667, 1.0, 0.1078], ["Si", 0.3333, 0.3333, 0.1078], ["Si", 0.5, 0.6667, 0.1078], ["Si", 0.5, 0.1667, 0.1078], ["Si", 0.6667, 0.5, 0.1078], ["Si", 0.8333, 0.8333, 0.1078], ["Si", 0.6667, 1.0, 0.1078], ["Si", 0.8333, 0.3333, 0.1078], ["Si", 0.0, 0.6667, 0.1078], ["Si", 0.0, 0.1667, 0.1078], ["C", 0.1667, 0.6667, 0.1213], ["C", 0.3333, 0.0, 0.1213], ["C", 0.1667, 0.1667, 0.1213], ["C", 0.3333, 0.5, 0.1213], ["C", 0.5, 0.8333, 0.1213], ["C", 0.5, 0.3333, 0.1213], ["C", 0.6667, 0.6667, 0.1213], ["C", 0.8333, 0.0, 0.1213], ["C", 0.6667, 0.1667, 0.1213], ["C", 0.8333, 0.5, 0.1213], ["C", 0.0, 0.8333, 0.1213], ["C", 0.0, 0.3333, 0.1213], ["Si", 0.1667, 0.6667, 0.1617], ["Si", 0.3333, 0.0, 0.1617], ["Si", 0.1667, 0.1667, 0.1617], ["Si", 0.3333, 0.5, 0.1617], ["Si", 0.5, 0.8333, 0.1617], ["Si", 0.5, 0.3333, 0.1617], ["Si", 0.6667, 0.6667, 0.1617], ["Si", 0.8333, 0.0, 0.1617], ["Si", 0.6667, 0.1667, 0.1617], ["Si", 0.8333, 0.5, 0.1617], ["Si", 0.0, 0.8333, 0.1617], ["Si", 0.0, 0.3333, 0.1617], ["C", 1.0, 0.5, 0.1751], ["C", 0.1667, 0.8333, 0.1751], ["C", 0.0, 0.0, 0.1751], ["C", 0.1667, 0.3333, 0.1751], ["C", 0.3333, 0.6667, 0.1751], ["C", 0.3333, 0.1667, 0.1751], ["C", 0.5, 0.5, 0.1751], ["C", 0.6667, 0.8333, 0.1751], ["C", 0.5, 1.0, 0.1751], ["C", 0.6667, 0.3333, 0.1751], ["C", 0.8333, 0.6667, 0.1751], ["C", 0.8333, 0.1667, 0.1751], ["Si", 1.0, 0.5, 0.2156], ["Si", 0.1667, 0.8333, 0.2156], ["Si", 0.0, 0.0, 0.2156], ["Si", 0.1667, 0.3333, 0.2156], ["Si", 0.3333, 0.6667, 0.2156], ["Si", 0.3333, 0.1667, 0.2156], ["Si", 0.5, 0.5, 0.2156], ["Si", 0.6667, 0.8333, 0.2156], ["Si", 0.5, 1.0, 0.2156], ["Si", 0.6667, 0.3333, 0.2156], ["Si", 0.8333, 0.6667, 0.2156], ["Si", 0.8333, 0.1667, 0.2156], ["C", 0.1667, 0.6667, 0.2291], ["C", 0.3333, 0.0, 0.2291], ["C", 0.1667, 0.1667, 0.2291], ["C", 0.3333, 0.5, 0.2291], ["C", 0.5, 0.8333, 0.2291], ["C", 0.5, 0.3333, 0.2291], ["C", 0.6667, 0.6667, 0.2291], ["C", 0.8333, 0.0, 0.2291], ["C", 0.6667, 0.1667, 0.2291], ["C", 0.8333, 0.5, 0.2291], ["C", 0.0, 0.8333, 0.2291], ["C", 0.0, 0.3333, 0.2291], ["H", 0.1667, 0.6667, 0.252], ["H", 0.3333, 0.0, 0.252], ["H", 0.1667, 0.1667, 0.252], ["H", 0.3333, 0.5, 0.252], ["H", 0.5, 0.8333, 0.252], ["H", 0.5, 0.3333, 0.252], ["H", 0.6667, 0.6667, 0.252], ["H", 0.8333, 0.0, 0.252], ["H", 0.6667, 0.1667, 0.252], ["H", 0.8333, 0.5, 0.252], ["H", 0.0, 0.8333, 0.252], ["H", 0.0, 0.3333, 0.252], ["Ga", 0.4, 0.7406, 0.7569], ["Si", 0.0319, 0.0861, 0.8539], ["O", 0.156, 0.7177, 0.6732], ["N", 0.4254, 0.0704, 0.8221], ["Ga", 0.8509, 0.8846, 0.683], ["Ga", 0.588, 0.9372, 0.9367], ["O", 0.8502, 0.5535, 0.8109], ["O", 0.666, 0.8488, 0.9631], ["O", 0.6691, 0.8486, 0.6195], ["O", 0.3227, 0.6816, 0.6223], ["Si", 0.0364, 0.4896, 0.8918], ["N", 0.3832, 0.9047, 0.7709], ["O", 0.8461, 0.6799, 0.9642], ["O", 0.921, 0.1542, 0.7795], ["O", 0.6753, 0.5071, 0.6693], ["O", 0.1927, 0.228, 0.8628], ["Si", 0.6075, 0.2062, 0.6457], ["O", 0.8289, 0.6812, 0.8633], ["O", 0.1887, 0.342, 0.965], ["Si", 0.5464, 0.2143, 0.7318], ["O", 0.1379, 0.8403, 0.721], ["O", 0.3041, 0.2807, 0.6884], ["O", 0.8374, 0.1654, 0.6195], ["O", 0.5024, 0.746, 0.7235], ["Ga", 0.3226, 0.3823, 0.886], ["Si", 0.174, 0.9996, 0.6344], ["O", 0.3812, 0.109, 0.7168], ["Si", 0.1085, 0.8244, 0.687], ["Si", 0.5908, 0.2253, 0.8368], ["Ga", 0.224, 0.0304, 0.8148], ["Ga", 0.3259, 0.8511, 0.8134], ["O", 0.9891, 0.7625, 0.9113], ["O", 0.2326, 0.4097, 0.8139], ["Ga", 0.9725, 0.6695, 0.8396], ["O", 0.1478, 0.4352, 0.8803], ["Ga", 0.8515, 0.3381, 0.9466], ["O", 0.3315, 0.2985, 0.9198], ["Ga", 0.2444, 0.4036, 0.6801], ["O", 0.6767, 0.3307, 0.9653], ["N", 0.9322, 0.1715, 0.8486], ["O", 0.789, 0.9336, 0.7165], ["N", 0.057, 0.0334, 0.8215], ["O", 0.3325, 0.528, 0.9241], ["Si", 0.8641, 0.4226, 0.7977], ["Si", 0.6711, 0.6117, 0.6449], ["O", 0.7074, 0.0715, 0.9117], ["N", 0.7188, 0.2421, 0.8088], ["O", 0.5062, 0.2227, 0.7643], ["O", 0.136, 0.6097, 0.9189], ["Ga", 0.5336, 0.0981, 0.7862], ["O", 0.7374, 0.2234, 0.6675], ["O", 0.5867, 0.9408, 0.676], ["O", 0.8747, 0.0546, 0.6648], ["O", 0.3121, 0.666, 0.966], ["O", 0.3122, 0.1454, 0.6206], ["Ga", 0.5, 0.1871, 0.9464], ["Ga", 0.6981, 0.9968, 0.642], ["O", 0.6642, 0.3317, 0.6218], ["Ga", 0.8277, 0.8353, 0.9468], ["O", 0.028, 0.4571, 0.8082], ["O", 0.2352, 0.5703, 0.7661], ["O", 0.0104, 0.5121, 0.6221], ["Ga", 0.6219, 0.554, 0.8486], ["Ga", 0.2564, 0.9544, 0.7483], ["Si", 0.7306, 0.5196, 0.7027], ["O", 0.1697, 0.0227, 0.773], ["O", 0.9027, 0.2358, 0.7144], ["Ga", 0.9938, 0.0206, 0.7842], ["O", 0.9814, 0.9865, 0.9644], ["Ga", 0.024, 0.6909, 0.9431], ["O", 0.1619, 0.3141, 0.6215], ["Ga", 0.9098, 0.3765, 0.6882], ["Ga", 0.7262, 0.0656, 0.7031], ["O", 0.662, 0.6928, 0.8222], ["Ga", 0.1098, 0.3458, 0.8443], ["Si", 0.2066, 0.5328, 0.7999], ["O", 0.5472, 0.0506, 0.6249], ["O", 0.57, 0.219, 0.9115], ["Si", 0.3034, 0.6592, 0.9313], ["O", 0.1658, 0.8273, 0.9653], ["O", 0.5129, 0.0213, 0.9639], ["O", 0.4781, 0.4833, 0.9649], ["O", 0.31, 0.6791, 0.8183], ["O", 0.4225, 0.8101, 0.9187], ["O", 0.6689, 0.738, 0.6665], ["N", 0.0717, 0.3951, 0.6684], ["Ga", 0.9977, 0.2317, 0.6437], ["O", 0.1461, 0.8252, 0.8247], ["O", 0.0156, 0.5696, 0.8652], ["Si", 0.3393, 0.1509, 0.6847], ["O", 0.6382, 0.1274, 0.7312], ["O", 0.7245, 0.6425, 0.7216], ["O", 0.3464, 0.5914, 0.6728], ["O", 0.6092, 0.363, 0.7155], ["O", 0.8097, 0.6724, 0.6229], ["O", 0.7638, 0.795, 0.9108], ["Si", 0.3325, 0.4022, 0.9445], ["Si", 0.6731, 0.8022, 0.7989], ["N", 0.1985, 0.9993, 0.6704], ["O", 0.5535, 0.7228, 0.773], ["O", 0.6637, 0.9432, 0.8094], ["O", 0.4824, 0.197, 0.6657], ["O", 0.9425, 0.7848, 0.6798], ["O", 0.815, 0.8548, 0.7757], ["O", 0.1681, 0.8563, 0.6205], ["O", 0.8799, 0.5143, 0.7021], ["O", 0.6599, 0.1837, 0.8635], ["O", 0.985, 0.5117, 0.9654], ["Ga", 0.5088, 0.7453, 0.6844], ["O", 0.5809, 0.3673, 0.8402], ["Si", 0.7042, 0.2078, 0.8973], ["Ga", 0.1691, 0.5947, 0.6479], ["Ga", 0.881, 0.2508, 0.7523], ["O", 0.3479, 0.172, 0.9657], ["O", 0.8388, 0.1832, 0.9656], ["O", 0.5277, 0.5261, 0.624], ["Si", 0.8886, 0.7971, 0.8905], ["Ga", 0.6842, 0.7672, 0.7405], ["O", 0.48, 0.5305, 0.8719], ["Ga", 0.8106, 0.127, 0.8181], ["N", 0.8711, 0.3624, 0.907], ["O", 0.0291, 0.0031, 0.6217], ["O", 0.8633, 0.402, 0.7633], ["O", 0.9838, 0.9595, 0.8775]]}, "structure_after_r2scan": {"lattice_angstrom": [[9.228, 5.328, 0.0], [-9.228, 5.328, 0.0], [0.0, 0.0, 46.711]], "sites_fractional": [["Si", 0.0024, 0.5022, 0.5879], ["Si", 0.1666, 0.8322, 0.5855], ["Si", 0.0034, 0.999, 0.586], ["Si", 0.1671, 0.3302, 0.5869], ["Si", 0.3311, 0.6687, 0.5883], ["Si", 0.3313, 0.1653, 0.5858], ["Si", 0.5034, 0.504, 0.5884], ["Si", 0.6668, 0.8347, 0.5854], ["Si", 0.5062, 0.0068, 0.5874], ["Si", 0.668, 0.3338, 0.5866], ["Si", 0.8293, 0.6662, 0.5877], ["Si", 0.8368, 0.168, 0.5842], ["C", 0.1665, 0.6672, 0.573], ["C", 0.3372, 0.001, 0.5734], ["C", 0.167, 0.1658, 0.5722], ["C", 0.3349, 0.501, 0.5751], ["C", 0.4994, 0.8365, 0.5741], ["C", 0.5, 0.3344, 0.5745], ["C", 0.666, 0.6674, 0.573], ["C", 0.8368, 0.0003, 0.5727], ["C", 0.6694, 0.1689, 0.5727], ["C", 0.8335, 0.5011, 0.5744], ["C", 0.9977, 0.8305, 0.5732], ["C", 0.0026, 0.3354, 0.5732], ["Si", 0.1665, 0.6665, 0.5329], ["Si", 0.3347, 0.9999, 0.5328], ["Si", 0.1665, 0.1665, 0.5324], ["Si", 0.3338, 0.5002, 0.5337], ["Si", 0.499, 0.834, 0.5332], ["Si", 0.4997, 0.3338, 0.5333], ["Si", 0.6663, 0.6664, 0.5328], ["Si", 0.8346, 0.9998, 0.5325], ["Si", 0.6668, 0.1669, 0.5325], ["Si", 0.8336, 0.5004, 0.5334], ["Si", 0.9988, 0.8321, 0.5328], ["Si", 0.0008, 0.3341, 0.5328], ["C", 0.1667, 0.5, 0.5194], ["C", 0.3333, 0.8333, 0.5194], ["C", 0.1667, 1.0, 0.5194], ["C", 0.3333, 0.3333, 0.5194], ["C", 0.5, 0.6667, 0.5194], ["C", 0.5, 0.1667, 0.5194], ["C", 0.6667, 0.5, 0.5194], ["C", 0.8333, 0.8333, 0.5194], ["C", 0.6667, 1.0, 0.5194], ["C", 0.8333, 0.3333, 0.5194], ["C", 0.0, 0.6667, 0.5194], ["C", 0.0, 0.1667, 0.5194], ["Si", 0.1667, 0.5, 0.4789], ["Si", 0.3333, 0.8333, 0.4789], ["Si", 0.1667, 1.0, 0.4789], ["Si", 0.3333, 0.3333, 0.4789], ["Si", 0.5, 0.6667, 0.4789], ["Si", 0.5, 0.1667, 0.4789], ["Si", 0.6667, 0.5, 0.4789], ["Si", 0.8333, 0.8333, 0.4789], ["Si", 0.6667, 1.0, 0.4789], ["Si", 0.8333, 0.3333, 0.4789], ["Si", 0.0, 0.6667, 0.4789], ["Si", 0.0, 0.1667, 0.4789], ["C", 0.1667, 0.6667, 0.4654], ["C", 0.3333, 0.0, 0.4654], ["C", 0.1667, 0.1667, 0.4654], ["C", 0.3333, 0.5, 0.4654], ["C", 0.5, 0.8333, 0.4654], ["C", 0.5, 0.3333, 0.4654], ["C", 0.6667, 0.6667, 0.4654], ["C", 0.8333, 0.0, 0.4654], ["C", 0.6667, 0.1667, 0.4654], ["C", 0.8333, 0.5, 0.4654], ["C", 0.0, 0.8333, 0.4654], ["C", 0.0, 0.3333, 0.4654], ["Si", 0.1667, 0.6667, 0.425], ["Si", 0.3333, 0.0, 0.425], ["Si", 0.1667, 0.1667, 0.425], ["Si", 0.3333, 0.5, 0.425], ["Si", 0.5, 0.8333, 0.425], ["Si", 0.5, 0.3333, 0.425], ["Si", 0.6667, 0.6667, 0.425], ["Si", 0.8333, 0.0, 0.425], ["Si", 0.6667, 0.1667, 0.425], ["Si", 0.8333, 0.5, 0.425], ["Si", 0.0, 0.8333, 0.425], ["Si", 0.0, 0.3333, 0.425], ["C", 1.0, 0.5, 0.4116], ["C", 0.1667, 0.8333, 0.4116], ["C", 0.0, 0.0, 0.4116], ["C", 0.1667, 0.3333, 0.4116], ["C", 0.3333, 0.6667, 0.4116], ["C", 0.3333, 0.1667, 0.4116], ["C", 0.5, 0.5, 0.4116], ["C", 0.6667, 0.8333, 0.4116], ["C", 0.5, 1.0, 0.4116], ["C", 0.6667, 0.3333, 0.4116], ["C", 0.8333, 0.6667, 0.4116], ["C", 0.8333, 0.1667, 0.4116], ["Si", 1.0, 0.5, 0.3711], ["Si", 0.1667, 0.8333, 0.3711], ["Si", 0.0, 0.0, 0.3711], ["Si", 0.1667, 0.3333, 0.3711], ["Si", 0.3333, 0.6667, 0.3711], ["Si", 0.3333, 0.1667, 0.3711], ["Si", 0.5, 0.5, 0.3711], ["Si", 0.6667, 0.8333, 0.3711], ["Si", 0.5, 1.0, 0.3711], ["Si", 0.6667, 0.3333, 0.3711], ["Si", 0.8333, 0.6667, 0.3711], ["Si", 0.8333, 0.1667, 0.3711], ["C", 0.1667, 0.6667, 0.3576], ["C", 0.3333, 0.0, 0.3576], ["C", 0.1667, 0.1667, 0.3576], ["C", 0.3333, 0.5, 0.3576], ["C", 0.5, 0.8333, 0.3576], ["C", 0.5, 0.3333, 0.3576], ["C", 0.6667, 0.6667, 0.3576], ["C", 0.8333, 0.0, 0.3576], ["C", 0.6667, 0.1667, 0.3576], ["C", 0.8333, 0.5, 0.3576], ["C", 0.0, 0.8333, 0.3576], ["C", 0.0, 0.3333, 0.3576], ["H", 0.1667, 0.6667, 0.3347], ["H", 0.3333, 0.0, 0.3347], ["H", 0.1667, 0.1667, 0.3347], ["H", 0.3333, 0.5, 0.3347], ["H", 0.5, 0.8333, 0.3347], ["H", 0.5, 0.3333, 0.3347], ["H", 0.6667, 0.6667, 0.3347], ["H", 0.8333, 0.0, 0.3347], ["H", 0.6667, 0.1667, 0.3347], ["H", 0.8333, 0.5, 0.3347], ["H", 0.0, 0.8333, 0.3347], ["H", 0.0, 0.3333, 0.3347], ["Si", 0.9983, 0.5014, 0.001], ["Si", 0.1651, 0.8319, 0.9997], ["Si", 0.9958, 0.9962, 0.9987], ["Si", 0.1688, 0.3323, 0.9997], ["Si", 0.3267, 0.6632, 0.0003], ["Si", 0.3334, 0.1641, 0.0004], ["Si", 0.4959, 0.4959, 0.9998], ["Si", 0.6632, 0.8351, 0.9996], ["Si", 0.4999, 0.0014, 1.0], ["Si", 0.6672, 0.3326, 0.001], ["Si", 0.8345, 0.6673, 0.0001], ["Si", 0.8334, 0.1674, 0.0002], ["C", 0.164, 0.6657, 0.014], ["C", 0.3325, 0.9977, 0.0133], ["C", 0.1646, 0.1635, 0.0125], ["C", 0.3327, 0.5, 0.0137], ["C", 0.4964, 0.832, 0.0124], ["C", 0.5003, 0.3328, 0.0137], ["C", 0.6648, 0.6666, 0.0117], ["C", 0.8309, 0.9994, 0.0131], ["C", 0.6661, 0.166, 0.0141], ["C", 0.8317, 0.5002, 0.0138], ["C", 0.9994, 0.833, 0.0137], ["C", 0.002, 0.3347, 0.0128], ["Si", 0.1659, 0.6663, 0.0541], ["Si", 0.333, 0.9994, 0.0537], ["Si", 0.1659, 0.1655, 0.0534], ["Si", 0.333, 0.4999, 0.0539], ["Si", 0.4995, 0.8333, 0.0536], ["Si", 0.5001, 0.3332, 0.0539], ["Si", 0.6664, 0.6668, 0.0533], ["Si", 0.8329, 0.9998, 0.0536], ["Si", 0.6662, 0.1662, 0.0541], ["Si", 0.833, 0.5002, 0.0541], ["Si", 0.0001, 0.8335, 0.0537], ["Si", 0.0008, 0.3338, 0.0536], ["C", 0.1667, 0.5, 0.0673], ["C", 0.3333, 0.8333, 0.0673], ["C", 0.1667, 1.0, 0.0673], ["C", 0.3333, 0.3333, 0.0673], ["C", 0.5, 0.6667, 0.0673], ["C", 0.5, 0.1667, 0.0673], ["C", 0.6667, 0.5, 0.0673], ["C", 0.8333, 0.8333, 0.0673], ["C", 0.6667, 1.0, 0.0673], ["C", 0.8333, 0.3333, 0.0673], ["C", 0.0, 0.6667, 0.0673], ["C", 0.0, 0.1667, 0.0673], ["Si", 0.1667, 0.5, 0.1078], ["Si", 0.3333, 0.8333, 0.1078], ["Si", 0.1667, 1.0, 0.1078], ["Si", 0.3333, 0.3333, 0.1078], ["Si", 0.5, 0.6667, 0.1078], ["Si", 0.5, 0.1667, 0.1078], ["Si", 0.6667, 0.5, 0.1078], ["Si", 0.8333, 0.8333, 0.1078], ["Si", 0.6667, 1.0, 0.1078], ["Si", 0.8333, 0.3333, 0.1078], ["Si", 0.0, 0.6667, 0.1078], ["Si", 0.0, 0.1667, 0.1078], ["C", 0.1667, 0.6667, 0.1213], ["C", 0.3333, 0.0, 0.1213], ["C", 0.1667, 0.1667, 0.1213], ["C", 0.3333, 0.5, 0.1213], ["C", 0.5, 0.8333, 0.1213], ["C", 0.5, 0.3333, 0.1213], ["C", 0.6667, 0.6667, 0.1213], ["C", 0.8333, 0.0, 0.1213], ["C", 0.6667, 0.1667, 0.1213], ["C", 0.8333, 0.5, 0.1213], ["C", 0.0, 0.8333, 0.1213], ["C", 0.0, 0.3333, 0.1213], ["Si", 0.1667, 0.6667, 0.1617], ["Si", 0.3333, 0.0, 0.1617], ["Si", 0.1667, 0.1667, 0.1617], ["Si", 0.3333, 0.5, 0.1617], ["Si", 0.5, 0.8333, 0.1617], ["Si", 0.5, 0.3333, 0.1617], ["Si", 0.6667, 0.6667, 0.1617], ["Si", 0.8333, 0.0, 0.1617], ["Si", 0.6667, 0.1667, 0.1617], ["Si", 0.8333, 0.5, 0.1617], ["Si", 0.0, 0.8333, 0.1617], ["Si", 0.0, 0.3333, 0.1617], ["C", 1.0, 0.5, 0.1751], ["C", 0.1667, 0.8333, 0.1751], ["C", 0.0, 0.0, 0.1751], ["C", 0.1667, 0.3333, 0.1751], ["C", 0.3333, 0.6667, 0.1751], ["C", 0.3333, 0.1667, 0.1751], ["C", 0.5, 0.5, 0.1751], ["C", 0.6667, 0.8333, 0.1751], ["C", 0.5, 1.0, 0.1751], ["C", 0.6667, 0.3333, 0.1751], ["C", 0.8333, 0.6667, 0.1751], ["C", 0.8333, 0.1667, 0.1751], ["Si", 1.0, 0.5, 0.2156], ["Si", 0.1667, 0.8333, 0.2156], ["Si", 0.0, 0.0, 0.2156], ["Si", 0.1667, 0.3333, 0.2156], ["Si", 0.3333, 0.6667, 0.2156], ["Si", 0.3333, 0.1667, 0.2156], ["Si", 0.5, 0.5, 0.2156], ["Si", 0.6667, 0.8333, 0.2156], ["Si", 0.5, 1.0, 0.2156], ["Si", 0.6667, 0.3333, 0.2156], ["Si", 0.8333, 0.6667, 0.2156], ["Si", 0.8333, 0.1667, 0.2156], ["C", 0.1667, 0.6667, 0.2291], ["C", 0.3333, 0.0, 0.2291], ["C", 0.1667, 0.1667, 0.2291], ["C", 0.3333, 0.5, 0.2291], ["C", 0.5, 0.8333, 0.2291], ["C", 0.5, 0.3333, 0.2291], ["C", 0.6667, 0.6667, 0.2291], ["C", 0.8333, 0.0, 0.2291], ["C", 0.6667, 0.1667, 0.2291], ["C", 0.8333, 0.5, 0.2291], ["C", 0.0, 0.8333, 0.2291], ["C", 0.0, 0.3333, 0.2291], ["H", 0.1667, 0.6667, 0.252], ["H", 0.3333, 0.0, 0.252], ["H", 0.1667, 0.1667, 0.252], ["H", 0.3333, 0.5, 0.252], ["H", 0.5, 0.8333, 0.252], ["H", 0.5, 0.3333, 0.252], ["H", 0.6667, 0.6667, 0.252], ["H", 0.8333, 0.0, 0.252], ["H", 0.6667, 0.1667, 0.252], ["H", 0.8333, 0.5, 0.252], ["H", 0.0, 0.8333, 0.252], ["H", 0.0, 0.3333, 0.252], ["Ga", 0.3905, 0.713, 0.7568], ["Si", 0.0213, 0.06, 0.8539], ["O", 0.1565, 0.7074, 0.6729], ["N", 0.412, 0.0383, 0.8223], ["Ga", 0.8461, 0.8692, 0.6821], ["Ga", 0.5811, 0.9269, 0.9373], ["O", 0.8353, 0.5194, 0.8121], ["O", 0.6621, 0.841, 0.9632], ["O", 0.6675, 0.8404, 0.6197], ["O", 0.3214, 0.676, 0.6225], ["Si", 0.035, 0.4703, 0.8918], ["N", 0.3712, 0.8761, 0.7709], ["O", 0.8442, 0.6748, 0.9643], ["O", 0.901, 0.1223, 0.7785], ["O", 0.6707, 0.4911, 0.6691], ["O", 0.1817, 0.2001, 0.8631], ["Si", 0.6036, 0.1975, 0.6455], ["O", 0.8168, 0.6508, 0.8638], ["O", 0.1889, 0.337, 0.9648], ["Si", 0.5422, 0.1936, 0.7321], ["O", 0.1289, 0.8252, 0.7203], ["O", 0.3002, 0.2671, 0.6898], ["O", 0.8336, 0.1574, 0.6197], ["O", 0.4959, 0.7271, 0.7231], ["Ga", 0.3104, 0.3598, 0.8857], ["Si", 0.1716, 0.9936, 0.6344], ["O", 0.3797, 0.0897, 0.7162], ["Si", 0.1044, 0.8116, 0.6861], ["Si", 0.5777, 0.192, 0.8373], ["Ga", 0.2091, 0.9992, 0.8149], ["Ga", 0.3119, 0.8207, 0.8133], ["O", 0.9846, 0.7355, 0.9101], ["O", 0.2176, 0.3789, 0.8132], ["Ga", 0.9602, 0.6397, 0.8397], ["O", 0.1432, 0.4104, 0.8803], ["Ga", 0.8468, 0.3308, 0.9466], ["O", 0.3297, 0.2877, 0.92], ["Ga", 0.239, 0.3879, 0.68], ["O", 0.6741, 0.3259, 0.9652], ["N", 0.9219, 0.1454, 0.8485], ["O", 0.7823, 0.9135, 0.716], ["N", 0.0457, 0.0092, 0.8211], ["O", 0.3361, 0.5208, 0.9236], ["Si", 0.847, 0.3899, 0.7977], ["Si", 0.6682, 0.5976, 0.6447], ["O", 0.7065, 0.0532, 0.9122], ["N", 0.7034, 0.2085, 0.809], ["O", 0.4961, 0.1967, 0.7643], ["O", 0.1344, 0.5915, 0.9183], ["Ga", 0.5194, 0.0697, 0.7862], ["O", 0.7311, 0.2099, 0.6673], ["O", 0.5811, 0.9253, 0.6758], ["O", 0.8677, 0.0417, 0.6651], ["O", 0.3084, 0.6566, 0.9657], ["O", 0.3095, 0.1394, 0.6207], ["Ga", 0.4979, 0.18, 0.9466], ["Ga", 0.6912, 0.9874, 0.6416], ["O", 0.6615, 0.3235, 0.6218], ["Ga", 0.8228, 0.828, 0.9469], ["O", 0.0124, 0.4247, 0.8064], ["O", 0.2255, 0.5412, 0.7652], ["O", 0.0096, 0.505, 0.6222], ["Ga", 0.6111, 0.5218, 0.8481], ["Ga", 0.2469, 0.9281, 0.7485], ["Si", 0.7262, 0.5008, 0.7024], ["O", 0.1596, 0.9949, 0.7732], ["O", 0.8968, 0.2186, 0.7143], ["Ga", 0.9826, 0.9961, 0.7838], ["O", 0.9764, 0.9797, 0.9642], ["Ga", 0.019, 0.6812, 0.944], ["O", 0.1588, 0.3089, 0.6216], ["Ga", 0.9057, 0.3603, 0.6885], ["Ga", 0.7263, 0.0484, 0.7019], ["O", 0.6557, 0.6546, 0.8201], ["Ga", 0.0995, 0.3183, 0.8443], ["Si", 0.1909, 0.5009, 0.7989], ["O", 0.5434, 0.0424, 0.6247], ["O", 0.5706, 0.203, 0.912], ["Si", 0.3011, 0.6477, 0.931], ["O", 0.1622, 0.8215, 0.9651], ["O", 0.5094, 0.0141, 0.9641], ["O", 0.4773, 0.4774, 0.9649], ["O", 0.2923, 0.647, 0.8175], ["O", 0.4176, 0.8011, 0.9187], ["O", 0.6641, 0.722, 0.6664], ["N", 0.0671, 0.3807, 0.6684], ["Ga", 0.9935, 0.2191, 0.6434], ["O", 0.1315, 0.7956, 0.8241], ["O", 0.016, 0.5461, 0.8642], ["Si", 0.3366, 0.138, 0.685], ["O", 0.636, 0.1061, 0.7321], ["O", 0.7174, 0.6214, 0.7214], ["O", 0.3426, 0.5751, 0.6721], ["O", 0.6092, 0.3422, 0.7155], ["O", 0.8074, 0.6623, 0.6229], ["O", 0.76, 0.7728, 0.9112], ["Si", 0.333, 0.3949, 0.9444], ["Si", 0.6649, 0.7702, 0.7984], ["N", 0.1947, 0.9888, 0.6703], ["O", 0.5441, 0.6956, 0.7726], ["O", 0.6565, 0.9084, 0.8106], ["O", 0.4778, 0.1872, 0.6654], ["O", 0.9387, 0.7711, 0.6785], ["O", 0.806, 0.8272, 0.7749], ["O", 0.1648, 0.8505, 0.6204], ["O", 0.8779, 0.5006, 0.7017], ["O", 0.6515, 0.1569, 0.8641], ["O", 0.9813, 0.505, 0.9652], ["Ga", 0.5038, 0.7297, 0.6839], ["O", 0.5663, 0.3333, 0.8405], ["Si", 0.7026, 0.1887, 0.8975], ["Ga", 0.1673, 0.5827, 0.6478], ["Ga", 0.8519, 0.2169, 0.7519], ["O", 0.3472, 0.1672, 0.9658], ["O", 0.8352, 0.1773, 0.9656], ["O", 0.5256, 0.5159, 0.6238], ["Si", 0.8804, 0.7698, 0.8905], ["Ga", 0.6771, 0.7465, 0.7399], ["O", 0.4682, 0.5031, 0.8703], ["Ga", 0.7994, 0.0961, 0.8178], ["N", 0.8688, 0.3449, 0.9069], ["O", 0.0275, 0.9995, 0.6219], ["O", 0.8388, 0.3703, 0.7632], ["O", 0.9749, 0.93, 0.8766]]}, "definitions": "The barrier for holes is the channel's valence edge less the insulator's, and that for electrons is the insulator's conduction edge less the channel's. By our own rule, the glass's valence edge passes over one filled level for every 20 anions, which in oxides usually puts it 0.2 to 0.7 eV under the highest, and with nitrogen can put it further. Its conduction edge passes over up to as many empty levels that are spread over fewer than ten atoms.", "run_times": ["r²SCAN and HSE06 on the channel's crystal (8 atoms): 8 s on 16 vCPUs (Intel Xeon).", "melt, quench and vibrations of the glass with PET-MAD, 6 runs (118 atoms): 1,770 to 1,941 s each on 4 vCPUs (Intel Xeon).", "r²SCAN relaxation of the glass in the DFT code, 6 runs (118 atoms): 139 to 835 s each on 16 vCPUs (AMD EPYC).", "levels of the glass in the DFT code, once with HSE06 and twice with dielectric-dependent PBE0, 6 runs (118 atoms): 294 to 612 s each on 16 vCPUs (AMD EPYC).", "melt and quench of the insulator on the channel with PET-MAD, 10 runs (292 atoms): 551 to 3,168 s each on 16 vCPUs (AMD EPYC, Intel Xeon).", "r²SCAN relaxation of the stack in the DFT code, 10 runs (388 atoms): 219 to 612 s each on 16 vCPUs (Intel Xeon)."]}